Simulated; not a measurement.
{"formula": "Na2MnI2Br2", "space_group": "Cmmm", "property": "effective masses", "method": {"name": "r²SCAN+U+rVV10 without spin–orbit coupling or phonons, as the bare bands' conductivity masses, averaged over each edge's carriers at 300 K", "program": "The DFT code and BoltzTraP2 26.3.1", "known_error": "We have no test on magnets, whose masses depend strongly on the functional and the U."}, "notes": ["A carrier's mass is the harmonic mean over directions.", "The distance to the next band is the least at one k-point, among the states within 0.1 eV of the edge.", "Spin–orbit coupling on its heavy atoms can change the masses markedly.", "The moments are held in their order, which a real crystal may have lost at 300 K. Another order, even of nearly the same energy, can halve or double a heavy mass.", "Values are capped at 50 mₑ. A heavier mass is only rough, and the interpolation's noise can make it far too light.", "These masses can depend strongly on the U, and with the same U two codes differed by a quarter in one of our tests. Real carriers in such a crystal may hop as small polarons, which are left out.", "The remaining notes are on the crystal's structure and ground state.", "In our tests on five chlorides and bromides, the gap in r²SCAN with a U was up to 1.5 eV too narrow.", "r²SCAN+U+rVV10 can choose the wrong magnetic order, or give one to a crystal that really has none."], "structure": {"cell": {"a": 8.259, "b": 12.515, "c": 4.134}, "sites": [["Na", "4e", 0.25, 0.25, 0], ["Mn", "2c", 0.5, 0, 0.5], ["I", "4g", 0.2504, 0, 0], ["Br", "4j", 0, 0.2801, 0.5]], "relaxed_in": "r²SCAN+U+rVV10 (U = 1.7 eV on Mn)", "starting_structure": "a calculated one, made by putting other elements into a structure from the Materials Project or the Crystallography Open Database and relaxing it with the learned potential PET-OMat"}, "values": {"electron_mass_mₑ": 1.6, "electron_masses_by_direction_mₑ": {"along c": 0.55, "along a": "over 50", "along b": "over 50"}, "electron_density_of_states_mass_mₑ": 4.1, "effective_density_of_conduction_states_at_300_K_per_cm3": 2.1e+20, "distance_to_the_next_conduction_band_of_its_spin_eV": 0.42, "hole_mass_mₑ": 0.97, "hole_masses_by_direction_mₑ": {"along c": 0.32, "along a": "over 50", "along b": "over 50"}, "hole_density_of_states_mass_mₑ": 4.5, "effective_density_of_valence_states_at_300_K_per_cm3": 2.4e+20, "distance_to_the_next_valence_band_of_its_spin_eV": 0.49}, "ground_state": {"method": "r²SCAN+U+rVV10", "program": "dft", "energy_above_hull_meV_per_atom": 14, "magnetic_order": "antiferromagnetic"}, "notes_on_the_results": {"notes": ["Electrons: 0.55 mₑ along c, 70 along a and 210 along b, with a harmonic mean of 1.64. Their density-of-states mass, with all bands and valleys, is 4.15 mₑ. At the edge's own wavevector, the next band of its spin lies 0.49 eV higher. Among the states within 0.1 eV of the edge, that vertical distance falls to about 0.42 eV.", "Holes: 0.32 mₑ along c, 1600 along a and 6200 along b, with a harmonic mean of 0.97. Their density-of-states mass, with all bands and valleys, is 4.52 mₑ. At the edge's own wavevector, the next band of its spin lies 0.71 eV lower. Among the states within 0.1 eV of the edge, that vertical distance falls to about 0.49 eV.", "The magnetic cell is twice as large as the crystal's primitive cell. That folds the bands, so the next band can be the same one, brought from another wavevector."]}, "run_times": {"this_property": ["r²SCAN+U+rVV10 single point with band energies, 7 runs (14 atoms, 160 k-points, spin-polarised): from 22 s (bands at 44 k-points) to 2.4 min (bands at 320 k-points) on 16 vCPUs, summing to 5.9 min.", "BoltzTraP2, band interpolation and Boltzmann transport (14 atoms, 8 bands, 746 irreducible k-points): 22 s on 4 vCPUs (AMD EPYC).", "Together these used 96 vCPU-minutes."]}}